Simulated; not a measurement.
{"series": "Ag adatoms on α-quartz SiO₂(0001), with different endings", "what_changes": "the surface's ending", "about": "These values are gathered from the members' own records, and the series may have further members that aren't given here. A pair of members is compared in the methods that have both. The methods disagree on it if two put it in opposite orders, each by more than any stated margin, and it's otherwise too close to tell if one is within that margin. Signs are counted likewise. A percentage is null where the mean size is within the margin. Agreement between methods doesn't show that they're right.", "quantities": [{"quantity": "adsorption energy, in eV", "methods_and_checks": ["Plane-wave PAW in the DFT code. Sites and paths were searched on a learned potential that was corrected to each member's first method, and were converged in every semilocal one, while any hybrid's values are single points. An adsorption energy is from the clean slab and the free atom, and is negative where the atom binds. Against 26 measured adsorption energies of metal atoms, nearly all on metals, r²SCAN+rVV10's median error is 26% (0.53 eV; always guessing the measured median gives 15%), and it binds too strongly in 21. That misses our mark of 10%."], "members": [{"member": "bare α-quartz SiO₂(0001), closed by siloxane bridges", "note": "Its own record lists a doubt.", "r²SCAN+rVV10": -0.226, "rev-vdW-DF2": -0.139, "PBEsol": -0.041, "HSE06+D3(BJ)": -0.259}, {"member": "α-quartz SiO₂(0001) with 9.7 geminal silanols per nm²", "note": "Its own record lists a doubt. The search's lowest site opens no bond of the surface's caps. A separate start, with the atom inside one of the surface's bonds to H, ended with one O–H bond open, 0.55 eV higher in r²SCAN+rVV10. That is only a local minimum, and other such structures, which can be far lower, weren't sought.", "r²SCAN+rVV10": -0.268, "rev-vdW-DF2": -0.153, "HSE06+D3(BJ)": -0.23}], "agreement": {"margin": 0.02, "all methods": {"on_each_member's_sign": {"agree": 2, "disagree": 0}, "on_each_pair's_order": {"agree": 0, "disagree": 1}}, "rev-vdW-DF2 against r²SCAN+rVV10": {"on_each_member's_sign": {"agree": 2, "disagree": 0}, "on_each_pair's_order": {"agree": 0, "disagree": 0, "too_close_to_tell": 1}, "mean_difference": 0.101, "mean_absolute_difference_as_percent_of_the_mean_size": 40.9, "mean_absolute_difference_in_changes_between_members_as_percent_of_their_mean_size": 66.7}, "HSE06+D3(BJ) against r²SCAN+rVV10": {"on_each_member's_sign": {"agree": 2, "disagree": 0}, "on_each_pair's_order": {"agree": 0, "disagree": 1}, "mean_difference": 0.0025, "mean_absolute_difference_as_percent_of_the_mean_size": 14.4, "mean_absolute_difference_in_changes_between_members_as_percent_of_their_mean_size": 169.0}}}]}